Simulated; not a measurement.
{"formula": "Pd8Al2Ge", "space_group": "C2/m", "property": "electric field gradients and quadrupole couplings", "method": {"name": "r²SCAN", "program": "our DFT code", "known_error": "In our tests on 74 crystals, 83 quadrupole couplings of various elements lay typically 10% from the measured ones, and within 25% four times in five, though small ones can be far off."}, "notes": ["The gradients are for atoms at rest. Vzz is the tensor's principal value of largest size. A coupling is the size of eQVzz/h, for the isotope's tabulated quadrupole moment Q (Stone, IAEA, INDC(NDS)-0833, 2021). A site's number counts its element's sites in the structure's order."], "caution": "Some of these results are doubtful; see the notes after them.", "structure": {"cell": {"a": 14.347, "b": 4.103, "c": 5.868, "beta": 108.67}, "sites": [["Pd", "4i", 0.0968, 0, 0.4549], ["Pd", "4i", 0.1664, 0, 0.9513], ["Pd", "4i", 0.3059, 0, 0.7162], ["Pd", "4i", 0.474, 0, 0.2267], ["Al", "4i", 0.3143, 0, 0.3095], ["Ge", "2a", 0, 0, 0]], "relaxed_in": "r²SCAN", "starting_structure": "a calculated one from the Alexandria database"}, "values": {"sites": {"Pd1": {"Vzz_1e21_V_per_m2": -3.0, "asymmetry": 0.02, "isotope": "105Pd", "quadrupole_coupling_size_MHz": 47.8, "highest_NQR_line_MHz": 14.3}, "Pd2": {"Vzz_1e21_V_per_m2": 1.86, "asymmetry": 0.68, "isotope": "105Pd", "quadrupole_coupling_size_MHz": 29.7, "highest_NQR_line_MHz": 8.27}, "Pd3": {"Vzz_1e21_V_per_m2": -2.31, "asymmetry": 0.96, "isotope": "105Pd", "quadrupole_coupling_size_MHz": 36.8, "highest_NQR_line_MHz": 9.81}, "Pd4": {"Vzz_1e21_V_per_m2": 4.27, "asymmetry": 0.49, "isotope": "105Pd", "quadrupole_coupling_size_MHz": 68.1, "highest_NQR_line_MHz": 19.6}, "Al": {"Vzz_1e21_V_per_m2": 0.51, "asymmetry": 0.45, "Vzz_axis": "towards a neighbouring Pd", "isotope": "27Al", "quadrupole_coupling_size_MHz": 1.8, "highest_NQR_line_MHz": 0.521}, "Ge": {"Vzz_1e21_V_per_m2": -3.47, "asymmetry": 0.4, "isotope": "73Ge", "quadrupole_coupling_size_MHz": 16.5, "highest_NQR_line_MHz": 2.71}}}, "ground_state": {"method": "r²SCAN", "program": "our DFT code", "energy_above_hull_meV_per_atom": 33, "magnetic_order": "none"}, "notes_on_the_results": {"notes": ["By Löwdin's projections, Al's p orbital along the axis of Vzz holds 0.69 electrons, and the two across it 0.71 each on average. These counts move charge from anions to cations, so they compare only between sites with like neighbours, and to about 0.03 electron. In our tests an imbalance of under 0.2 electron followed the gradient poorly.", "The gradient at Pd1, Pd2, Pd3 and Pd4 is what is left of large parts that cancel. In our repeats of gradients over 0.3 × 10²¹ V/m² that passed our other checks, our DFT code's and VASP's sizes differed by over a quarter at 3 of 36 sites of Pd and 12 of 55 of Pt.", "At Pd1, Pd2, Pd3, Pd4 and Ge, a coarser mesh of k-points may change the gradient by up to a quarter, or by 0.04 × 10²¹ V/m² where it is small.", "Where the asymmetry is near 1, Vzz's sign and axis say little."]}, "run_times": {"this_property": ["Our DFT code, r²SCAN single point with electric field gradients, 2 runs (11 atoms): 17 s (576 k-points) and 26 s (1,296 k-points) on 16 vCPUs (AMD EPYC).", "Our DFT code, r²SCAN single point (11 atoms, 576 k-points): 21 s on 16 vCPUs (AMD EPYC).", "Together these used 17 vCPU-minutes."]}}